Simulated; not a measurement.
{"formula": "Fe2O3", "space_group": "R-3c", "property": "core-level binding energy in X-ray photoemission", "of": {"line": "O 1s"}, "method": {"name": "r²SCAN+U (U = 2.5 eV on Fe) without the valence electrons' spin–orbit coupling, with a core electron taken out of one atom in a supercell of 80 atoms, and the valence electrons relaxed (ΔSCF)", "program": "dft", "known_error": "We have set no line with a U against a measurement. Without one, r²SCAN's own energies in crystals with a gap were usually too high, by up to 1.3 eV for a 1s line and 3.8 for others."}, "notes": ["The spins were started in the crystal's antiferromagnetic order.", "Counted from the valence band's top, an energy tells as much of that top as of the atom's charge, and a spectrum that is counted from the Fermi level would lie higher.", "The energies are the calculation's own, with no measured line to set their scale. In the supercell, the DFT code's search for a lower state of the electrons was off. Satellites, vibrations and surfaces are left out.", "The remaining notes are on the crystal's structure and ground state.", "In our tests on oxides, the gap in r²SCAN with a U missed measured ones by 0.5 eV on average, and was about as often too wide as too narrow.", "r²SCAN+U can choose the wrong magnetic order, or give one to a crystal that really has none."], "values": {"binding_energy_from_the_valence_band_top_eV": 528.17, "counted_from": "the valence band's top"}, "structure": {"cell": {"a": 5.048, "c": 13.785}, "sites": [["Fe", "12c", 0, 0, 0.145], ["O", "18e", 0.3055, 0, 0.25]], "relaxed_in": "r²SCAN+U (U = 2.5 eV on Fe)", "starting_structure": "a measured one from the Crystallography Open Database"}, "ground_state": {"method": "r²SCAN+U", "program": "dft", "energy_above_hull_meV_per_atom": 0, "magnetic_order": "antiferromagnetic"}, "notes_on_the_results": {"notes": ["The same calculation in plain r²SCAN gives 528.50 eV.", "The hole leaves the supercell charged. The DFT code adds 0.25 eV for its periodic images, with the electrons' permittivity of 8.1 to 9.3 that it gives in PBEsol+U.", "The energies include +0.11 eV, by which a finer search of the k-points moves their zero in the ground state's own functional."]}, "run_times": {"this_property": ["r²SCAN+U single point (10 atoms, 72 k-points, spin-polarised): 7 s on 4 vCPUs (AMD EPYC).", "PBEsol+U DFPT permittivity and Born charges with their ground state (10 atoms, 6×6×6 k-mesh, 6×6×6 k-mesh for the field's response in a reduced basis, spin-polarised): 2.4 min on 16 vCPUs (AMD EPYC).", "pydefect, image-charge correction: 3 s on 4 vCPUs (AMD EPYC).", "r²SCAN+U ΔSCF core-level binding energy from a ground state and a core-hole run (80 atoms, 9 k-points, spin-polarised): 4.0 min on 16 vCPUs (AMD EPYC).", "r²SCAN single point (10 atoms, 72 k-points, spin-polarised): 7 s on 4 vCPUs (AMD EPYC).", "r²SCAN ΔSCF core-level binding energy from a ground state and a core-hole run (80 atoms, 9 k-points, spin-polarised): 3.4 min on 16 vCPUs (AMD EPYC).", "Together these used 2.7 vCPU-hours."]}}